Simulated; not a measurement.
{"formula": "KLaGeSe4", "space_group": "P2_1", "property": "effective masses", "method": {"name": "r²SCAN+rVV10 without spin–orbit coupling or phonons, as the bare bands' conductivity masses, averaged over each edge's carriers at 300 K", "program": "The DFT code and BoltzTraP2 26.3.1", "known_error": "In our tests against HSE06 with spin–orbit coupling, r²SCAN's mean masses were 8% off for the electrons of 12 semiconductors and 13% off for the holes of nine, which were mostly too light."}, "notes": ["A carrier's mass is the harmonic mean over directions.", "The distance to the next band is the least at one k-point, among the states within 0.1 eV of the edge.", "Coordinates of k are in the reciprocal axes of the conventional cell.", "The remaining notes are on the crystal's structure and ground state.", "The gap in r²SCAN+rVV10 is typically 20 to 30% too narrow, by our tests."], "structure": {"cell": {"a": 6.903, "b": 7.039, "c": 8.914, "beta": 107.88}, "sites": [["K", "2a", 0.2432, 0, 0.4375], ["La", "2a", 0.2673, 0.0075, 0.9447], ["Ge", "2a", 0.2837, 0.4773, 0.1867], ["Se", "2a", 0.0844, 0.4312, 0.9218], ["Se", "2a", 0.0863, 0.4733, 0.3558], ["Se", "2a", 0.4707, 0.7332, 0.7632], ["Se", "2a", 0.4889, 0.7506, 0.2236]], "relaxed_in": "r²SCAN+rVV10", "starting_structure": "a calculated one from the Materials Project"}, "values": {"electron_mass_mₑ": 0.99, "electron_masses_by_direction_mₑ": {"along b": 0.46, "at 8° from a": 1.4, "at 8° from the normal to the ab plane": 7.0}, "electron_density_of_states_mass_mₑ": 1.5, "effective_density_of_conduction_states_at_300_K_per_cm3": 4.7e+19, "conduction_bottom_at": "zone-boundary point k = (0.5, 0, 0)", "distance_to_the_next_conduction_band_eV": 0.14, "hole_mass_mₑ": 0.67, "hole_masses_by_direction_mₑ": {"along b": 0.24, "at 5° from a": 3.0, "at 5° from the normal to the ab plane": 12}, "hole_density_of_states_mass_mₑ": 1.6, "effective_density_of_valence_states_at_300_K_per_cm3": 5.3e+19, "valence_top_at": "Γ", "distance_to_the_next_valence_band_eV": 0.22}, "ground_state": {"method": "r²SCAN+rVV10", "program": "dft", "energy_above_hull_meV_per_atom": 0, "magnetic_order": "none"}, "run_times": {"this_property": ["r²SCAN+rVV10 single point with band energies, 6 runs (14 atoms, 24 k-points): from 18 s (bands at 42 k-points) to 60 s (bands at 320 k-points) on 16 vCPUs (AMD EPYC), summing to 4.4 min.", "BoltzTraP2, band interpolation and Boltzmann transport (14 atoms, 6 bands, 694 irreducible k-points): 14 s on 4 vCPUs (AMD EPYC).", "Together these used 71 vCPU-minutes."]}}